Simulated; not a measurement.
{"formula": "Fe5Co3", "space_group": "Imm2", "property": "magnetocrystalline anisotropy and orbital moments", "method": {"name": "r²SCAN with spin–orbit coupling, in the projected form, by second variation, summed by tetrahedra", "program": "dft", "known_error": "On 20 ferromagnetic metals in our tests, given their measured structures and orders, it had the measured easy direction for 16 and the anisotropy constant within a factor of two for 10, but another order can reverse its sign. r²SCAN has no unique form for spins that can tilt. On 60 random magnets with small cells, in the DFT code but with smearing, older PAW data and coarser k-meshes, the spin–orbit part in its multicollinear form, which we trust less, differed from the projected form's by a median of 21%, and had the other sign for 6. In the projected form, second variation came within 10% of self-consistent runs for 56 of the 58 of those that had both."}, "notes": ["The anisotropy field is 2K/M, the magnetic hardness is √(K/μ₀M²), and the bound on the energy product is for a coercivity as large as that field.", "The anisotropy is for 0 K, and includes the dipolar energy. We haven't tested the orbital moments against measurements.", "An element's sites are numbered as they come in the structure.", "The remaining notes are on the crystal's structure and ground state.", "r²SCAN puts the magnetic metals Cr, Fe and Co too low in energy beside many of their compounds, so one that has been made can seem unstable, most of all where that element is among its competing phases.", "r²SCAN can give a metal moments that are too large, or that the real one lacks, and can choose the wrong order."], "caution": "The crystal's structure or ground state is in some doubt; see the notes after the results.", "values": {"anisotropy_constant_MJ_per_m3": 0.1, "anisotropy_energy_meV_per_magnetic_atom": 0.0072, "easy_axis": "a", "hard_axis": "c", "direction_is_clear_of_the_k_point_error": true, "anisotropy_field_T": 0.1, "magnetic_hardness_parameter": 0.15, "bound_on_the_energy_product_kJ_per_m3": 194, "spin_magnetisation_T": 2.45, "orbital_moments_μB": {"spins along a": {"Fe1": 0.051, "Fe2": 0.053, "Fe3": 0.051, "Fe4": 0.051, "Fe5": 0.052, "Co1": 0.07, "Co2": 0.072, "Co3": 0.068}, "spins along b": {"Fe1": 0.051, "Fe2": 0.053, "Fe3": 0.052, "Fe4": 0.051, "Fe5": 0.052, "Co1": 0.071, "Co2": 0.073, "Co3": 0.067}}}, "structure": {"cell": {"a": 2.834, "b": 4.011, "c": 16.09}, "sites": [["Fe", "2a", 0, 0, 0], ["Fe", "2a", 0, 0, 0.2487], ["Fe", "2a", 0, 0, 0.5002], ["Fe", "2b", 0, 0.5, 0.1262], ["Fe", "2b", 0, 0.5, 0.8758], ["Co", "2a", 0, 0, 0.7508], ["Co", "2b", 0, 0.5, 0.3744], ["Co", "2b", 0, 0.5, 0.6253]], "relaxed_in": "r²SCAN", "starting_structure": "a calculated one from the Alexandria database"}, "ground_state": {"method": "r²SCAN", "program": "dft", "energy_above_hull_meV_per_atom": 29, "magnetic_order": "ferromagnetic"}, "notes_on_the_results": {"notes": ["Spin–orbit coupling is added to the collinear state by second variation. In r²SCAN the spin moments within atomic spheres are Fe1 2.89, Fe2 2.98, Fe3 2.69, Fe4 2.97, Fe5 2.89, Co1 1.98, Co2 1.99, Co3 1.93 μB. The magnetic atoms are taken to be those of Fe1, Fe2, Fe3, Fe4, Fe5, Co1, Co2 and Co3.", "The easiest direction is a. Spins along b cost 0.0072 meV per magnetic atom more, and along c, the hardest, 0.0268. The barrier between the first two is K = 0.101 MJ/m³, to within about 0.026 from the k-points and how they are summed.", "In meV per magnetic atom, the energy along b less that along a is made of +0.0052 from spin–orbit coupling in second variation with smearing, +0.0010 from removing the smearing and +0.0011 from the dipolar fields between the atoms (without a sample's shape). Half the change in each element's spin–orbit energy is Fe −0.0030, Co +0.0080. That splits what two elements cause together equally between them, and would add up to the first part if second order were exact.", "Orbital moments are means over a site's atoms, projected on orthogonalised (Löwdin) atomic orbitals, in second variation, and positive where parallel to the atom's spin.", "The dipolar part is summed over the spin density of the run without spin–orbit coupling. It leaves out each atom's field on itself, taking an atom to be all the points that lie nearest to it. With touching spheres as the atoms, it would be +0.0010 meV per magnetic atom, in place of +0.0011.", "In its projected form, r²SCAN sees the spin density only along the direction that is being tested, so a tilt of the spins away from that direction has no exchange field.", "The finest k-mesh has 3,240 points. The directions' energies are summed on it by tetrahedra, which have no smearing but converge more slowly with the k-mesh. The density, the spin and orbital moments and the elements' shares have a Gaussian smearing of 0.1 eV. The PAW data and the cutoff, of 561 eV, are the defaults of the DFT code.", "The remaining notes are on the crystal's structure and ground state.", "Another structure of this formula, one from the Materials Project in space group Im-3m, lies 29 meV per atom below the crystal."]}, "run_times": {"this_property": ["r²SCAN single point (8 atoms, 405 k-points, spin-polarised): 42 s on 4 vCPUs (Intel Xeon).", "NumPy and SciPy, dipolar sum over the spin density: 4 s on 4 vCPUs (Intel Xeon).", "r²SCAN single point with force-theorem magnetic anisotropy, continued from the converged state (8 atoms, 405 k-points, 3,240-point k-mesh for the non-self-consistent bands, spin-polarised): 7.5 min on 4 vCPUs (Intel Xeon).", "Together these used 33 vCPU-minutes."]}}